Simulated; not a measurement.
{"formula": "Pb3(B3O7)(NO3)", "space_group": "Pnma", "property": "a calculation that gave no result", "of": "relaxed structure and ground state", "method": {"name": "r²SCAN", "program": "ABINIT 10.8.3", "in_general": "The crystal is relaxed with density functional theory in ABINIT, a plane-wave PAW code, using r²SCAN, a meta-GGA functional, with spin. DFT starts from a learned potential's guess (PET-MAD or PET-OMat) where that lies near the starting structure, and from the starting structure too where the guess goes far. A few collinear magnetic orders are tried wherever a moment survives, and the relaxation keeps the starting symmetry unless such an order lowers it. All this is at 0 K, for perfectly ordered crystals, without zero-point energy, spin–orbit coupling, a Hubbard U or long-range dispersion forces. ABINIT's PAW files are the JTH set, which was made with PBE."}, "notes": ["Its times may leave out other runs that it had begun."], "structure": {"relaxed_in": null, "starting_structure": "a measured one from the Crystallography Open Database", "before_relaxation": {"space_group": "Pnma", "cell": {"a": 10.348, "b": 7.891, "c": 11.212}, "sites": [["Pb", "4c", 0.2237, 0.25, 0.0362], ["Pb", "8d", 0.0867, 0.5191, 0.7647], ["B", "4c", 0.1539, 0.25, 0.3043], ["B", "8d", 0.1232, 0.0974, 0.4963], ["N", "4c", 0.3838, 0.25, 0.5942], ["O", "4c", 0.0437, 0.25, 0.2223], ["O", "4c", 0.1002, 0.25, 0.5538], ["O", "4c", 0.2734, 0.25, 0.2332], ["O", "4c", 0.3616, 0.25, 0.7012], ["O", "8d", 0.1024, 0.6151, 0.0377], ["O", "8d", 0.1209, 0.5484, 0.561], ["O", "8d", 0.1527, 0.0952, 0.3767]]}}, "notes_on_the_results": {"notes": ["Our own script stopped ABINIT's run of band energies, because its log had been silent for 30 minutes. But ABINIT logs only the first k-point of such a run, so it was probably still working. That is listed as an error, though the stop was ours."]}, "run_times": {"this_calculation": ["The learned potential PET-MAD, first guess at the structure, which DFT may not use (68 atoms): 22 s on 4 vCPUs (Intel Xeon).", "ABINIT, r²SCAN single point (68 atoms, 8 k-points, spin-polarised, light settings): 48 min on 16 vCPUs (AMD EPYC).", "The learned potential PET-OMat, finite-difference Hessian to precondition DFT's relaxation, 2 runs (68 atoms): 22 to 34 s each on 4 vCPUs.", "ABINIT, r²SCAN relaxation, 2 runs (68 atoms): 86 min (24 k-points, 3 steps) and 5.5 h (8 k-points, 9 steps) on 16 vCPUs.", "ABINIT, r²SCAN single point with band energies, unfinished, 2 runs (68 atoms): 47 min (12 k-points) and 58 min (24 k-points) on 16 vCPUs (Intel Xeon).", "Together these used 151 vCPU-hours."]}}